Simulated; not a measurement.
{"formula": "Ca3Mn2O8", "space_group": "R-3m", "property": "refractive index and optical absorption", "method": {"name": "r²SCAN+U by independent particles, moved to HSE06's gap, without excitons, local fields, phonons or spin–orbit coupling", "program": "dft", "known_error": "We have no test on magnets, and in our tests on 54 other crystals with direct gaps over 1.2 eV, it missed the refractive index measured below the gap by 3% on average."}, "notes": ["In a magnet one shift for all transitions is crude, and those within an ion's own shell, which colour many such crystals, are missing.", "The onsets share the error of HSE06's gap. In our tests on 44 magnetic insulators of 3d metals, HSE06 missed the measured gap, mostly an edge of absorption, by 0.7 eV on average, and was usually too wide.", "The remaining notes are on the crystal's structure and ground state.", "In our tests on oxides, the gap in r²SCAN with a U missed measured ones by 0.5 eV on average, and was about as often too wide as too narrow.", "r²SCAN+U can choose the wrong magnetic order, or give one to a crystal that really has none."], "caution": "Some of these results are doubtful; see the notes after them.", "structure": {"cell": {"a": 5.417, "c": 18.998}, "sites": [["Ca", "3a", 0, 0, 0], ["Ca", "6c", 0, 0, 0.2001], ["Mn", "6c", 0, 0, 0.4047], ["O", "6c", 0, 0, 0.3173], ["O", "18h", 0.1635, 0.8365, 0.1011]], "relaxed_in": "r²SCAN+U (U = 1.7 eV on Mn)", "starting_structure": "a guess, made by putting other elements into another crystal's structure, and relaxing or resizing it with learned potentials"}, "values": {"refractive_index_at_long_wavelengths": 2.06, "electronic_permittivity": 4.26, "refractive_index_at_589_nm": 2.14, "refractive_index_at_589_nm_by_polarisation": {"across c": 2.13, "along c": 2.15}, "birefringence_at_long_wavelengths": 0.022, "birefringence_at_589_nm": 0.023, "abbe_number": 19, "onset_of_direct_absorption_at_1_per_μm_eV": 3.53, "onset_above_band_gap_eV": 0.02, "onset_of_direct_absorption_at_10_per_μm_eV": 3.73, "direct_absorption_at_589_nm_per_μm": 0, "efficiency_of_an_ideal_solar_cell_0.5_μm_thick_by_direct_absorption_percent": 1.1}, "ground_state": {"method": "r²SCAN+U", "program": "dft", "energy_above_hull_meV_per_atom": 102, "magnetic_order": "antiferromagnetic"}, "notes_on_the_results": {"notes": ["Every transition is moved up by 1.39 eV, which makes the least direct gap 3.53 eV, as in HSE06. That is also its band gap, to within 0.02 eV.", "The transition across r²SCAN+U's least direct gap is weak: its Kane energy 2|p|²/m is 0.14 eV, as a mean over polarisations (0.21 across c and 0.00 along c). That is summed over the 2 transitions within about 0.03 eV of the lowest. The first transition at that point whose mean Kane energy is 1 eV or more lies 3.04 eV higher.", "Some polarisation reaches 1 per μm at 3.53 eV, and at 3.73 eV all of them do, a spread of 0.20 eV. By axis, it is first reached at 3.53 eV across c and 3.65 eV along c.", "Up to 11 eV, the mean ε₂, smoothed by 0.1 eV, has peaks of 2.2 at 4.0 eV, 5.2 at 6.3 eV, 4.9 at 7.7 eV and 5.7 at 8.9 eV.", "The order of its spins splits polarisations that the given structure makes alike, so the spread of the onsets is unsure, and the birefringence may owe something to that order."]}, "run_times": {"this_property": ["HSE06 single point with band energies (26 atoms, 30 k-points, bands at 8 k-points, spin-polarised): 86 s on 16 vCPUs (AMD EPYC).", "r²SCAN+U single point with independent-particle optics, 2 runs (26 atoms, 144 k-points, spin-polarised): 47 s (1 k-point for the optics, 86 empty bands) and 33 min (122 empty bands, k·p interpolation between the k-points) on 16 vCPUs (AMD EPYC).", "Together these used 9.5 vCPU-hours."]}}